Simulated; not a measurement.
{"material": "amorphous SiO₂/largely crystalline HfO₂ with an oxide layer of 50% Gd and 50% Y", "family": "dipole layers between amorphous silica and largely crystalline hafnia", "design": {"dopant": "Y", "codopant": "Gd", "share": 50}, "added_cations_1e14_per_cm2": {"Gd": 3.63, "Y": 3.63}, "method": "Learned potentials made this structure. NEP89 quenched the two films, and PET-MAD relaxed them, and then, with every mass set to 25 u, melted the middle of the stack at 5000 K, held it at 3200 K for 4.5 ps, cooled it to 1400 K in 9 ps and then to 100 K, and relaxed it. r²SCAN in VASP at 420 eV (PAW, Γ point, dipole correction) then relaxed it for up to 12 steps, towards 0.12 eV/Å. Atoms tagged 0 stayed where the potentials put them, and those tagged 2 moved as one body. A threshold shift is the vacuum step of a blank, which is the same stack with a layer of HfO₂, less this stack's. The learned potential is poor for open 4f shells, so it melted Y in place of Gd, and only the DFT relaxation tells the two apart. There Gd is trivalent, with its 4f electrons held in the core, so their levels are left out of the gap. Our DFT code has no PAW file of Eu, Gd or Yb with 4f in the core, so VASP calculated these cells. The undoped ones are our DFT code's.", "check_against_measurements": "This method missed its check: for six elements, differences between mean shifts were 0.32 V off, where 0.25 was allowed and predicting no change gives 0.44. That supports a large change's direction, and not its size. The other quantities are unchecked. Measured with Gd alone, in other stacks: about −0.35 V from a cap of unknown dose, though +0.11 V without the gate's silicon overlayer (Caraveo-Frescas et al., Applied Physics Letters, 2012). Measured with Y alone, in other stacks: −0.14 V for 0.1 nm of its oxide, and −0.22 V for 0.7 nm (Zheng et al., IEEE Transactions on Electron Devices, 2022).", "limits": "There is no silicon channel, gate metal or fixed charge, and the layer was put at the interface by hand. The potentials have no explicit long-range electrostatics. PET-MAD's energies favour large dipoles more than r²SCAN's do, so it probably exaggerates differences between layers. The slab's free faces can set its gap. The melt's height is fixed by an assumed volume for each oxide, which the added thickness mostly repeats.", "note": "This is one small glass. Its step scatters from glass to glass by 0.6 to 1.2 V, depending on the layer, so only the mean of many is a prediction. A state's shares are of its weight inside VASP's PAW spheres, and another division would give other shares.", "zero_of_the_shifts": "The blank only adds HfO₂ to HfO₂, which should shift nothing, yet its vacuum step lies 0.26 ± 0.05 V from that of the stack with no layer, for an unknown cause. So the zero of these shifts is unsure by about that much, and those from the blank were mostly more negative than the measured ones.", "threshold_shift_of_all_cells_V": {"mean": -0.5, "standard_error": 0.072, "cells": 128, "mean_from_the_stack_with_no_layer": -0.236}, "r2SCAN": {"vacuum_step_hafnia_less_silica_eV": -1.625, "slab_gap_eV": 3.688, "highest_filled_state_shares": {"Si": 0.01, "O": 0.97, "Hf": 0.0, "Y": 0.02, "Gd": 0.0}, "lowest_empty_state_shares": {"Si": 0.0, "O": 0.17, "Hf": 0.8, "Y": 0.01, "Gd": 0.01}, "threshold_shift_V": 1.228, "largest_force_left_eV_per_angstrom": 0.157, "dopants": {"Gd": {"effective_coordination_number": 6.32, "oxygen_bond_angstrom": 2.373, "share_of_its_oxygens_on_Si": 0.52, "share_of_its_oxygens_on_Hf": 0.65}, "Y": {"effective_coordination_number": 4.98, "oxygen_bond_angstrom": 2.253, "share_of_its_oxygens_on_Si": 0.57, "share_of_its_oxygens_on_Hf": 0.52}}, "Si_O_Si_bridges": 38, "oxygens_on_one_Si": 20, "O_O_bonds": 0}, "structure_from_the_learned_potentials": {"cell_angstrom": [10.5, 10.5, 30.0], "elements": "Si O O Si Si Si Si O O Si Si O Si O O O O O O Si O O Si O O O O Si O Si O Si O O O O O O Si O O O Si O Si O Si Si O Si O Si Si O O Si O O O O O O O Si O Si O O O O O O O O O O Hf O O O O O O Hf Hf O Hf Hf Hf Hf O Hf O O Hf Hf Hf O O O O O O Hf Hf O O O O O O O Hf O O Hf O O O O O Hf O Hf O O O O O O O Hf O Hf O Hf Hf O O O Hf O Hf Hf O Y Gd Y O O Gd O O Y O O O O Gd Gd Y O O O", "tags": "11100111110010101000110110011010100010101011100001110010100110110111010111121121121111111211121121112122112111212211122121112212122112112111221111111111111111111111", "positions_angstrom": [[9.316, 2.798, 16.305], [3.359, 2.944, 10.883], [1.496, 7.764, 15.863], [3.596, 3.694, 6.533], [5.059, 10.08, 8.353], [4.711, 5.5, 14.158], [7.592, 1.723, 11.806], [10.175, 8.994, 12.0], [4.753, 2.409, 13.233], [9.398, 7.714, 12.688], [6.963, 6.134, 8.12], [6.933, 4.547, 8.411], [9.421, 9.999, 10.941], [4.485, 0.013, 5.142], [4.369, 5.248, 10.197], [4.47, 0.942, 7.657], [10.436, 3.097, 15.147], [0.477, 1.61, 7.8], [4.698, 9.013, 7.205], [1.615, 8.083, 6.992], [10.454, 3.982, 11.315], [10.318, 5.808, 9.267], [4.222, 6.594, 6.486], [7.811, 2.42, 13.275], [9.101, 0.912, 11.763], [10.227, 4.294, 7.142], [6.672, 10.283, 8.519], [3.458, 5.936, 11.373], [1.304, 9.929, 14.094], [5.058, 1.201, 6.139], [8.126, 8.219, 13.608], [3.952, 9.093, 5.741], [10.238, 0.009, 9.672], [4.401, 7.62, 5.205], [2.312, 8.982, 5.782], [0.42, 6.954, 6.919], [10.498, 6.952, 13.622], [8.428, 6.353, 7.418], [4.261, 3.68, 9.69], [5.656, 6.439, 7.228], [8.639, 6.873, 11.528], [4.059, 3.789, 8.08], [2.752, 0.154, 13.985], [9.623, 1.218, 16.763], [7.114, 3.196, 9.319], [4.502, 2.638, 5.689], [7.608, 0.792, 7.62], [0.862, 3.185, 7.617], [8.03, 2.126, 8.492], [7.427, 7.742, 10.783], [2.24, 0.12, 18.115], [0.74, 4.79, 10.172], [9.959, 5.845, 7.658], [2.048, 3.235, 6.517], [8.154, 9.172, 10.436], [10.395, 0.1, 8.054], [6.961, 7.019, 9.437], [1.39, 3.783, 9.044], [3.802, 5.15, 5.884], [4.368, 9.77, 9.734], [9.382, 3.705, 17.719], [8.996, 0.065, 7.191], [6.419, 0.682, 11.737], [3.347, 2.472, 12.454], [0.916, 9.347, 7.793], [7.174, 7.33, 14.575], [5.606, 2.785, 9.717], [6.169, 8.006, 11.684], [6.688, 1.162, 6.304], [1.914, 5.601, 10.962], [2.917, 7.122, 7.401], [7.785, 3.017, 10.806], [0.811, 8.584, 20.191], [1.473, 3.63, 20.165], [9.059, 2.571, 20.176], [6.717, 0.335, 24.858], [2.92, 6.566, 17.043], [7.83, 2.936, 15.782], [8.647, 6.111, 23.217], [1.057, 5.291, 16.422], [9.555, 8.762, 15.817], [9.911, 4.071, 22.476], [4.148, 5.05, 20.163], [6.255, 2.481, 14.629], [9.482, 8.074, 19.119], [8.873, 10.036, 20.326], [0.678, 4.744, 18.462], [2.692, 8.913, 19.487], [0.093, 2.471, 21.537], [5.245, 5.911, 23.727], [9.822, 5.252, 19.972], [5.541, 2.48, 21.92], [3.052, 0.073, 20.605], [3.557, 9.503, 23.685], [6.722, 10.033, 19.882], [10.279, 5.98, 21.889], [7.584, 7.689, 22.511], [3.865, 2.486, 20.673], [3.236, 8.503, 17.556], [2.829, 1.014, 15.397], [6.629, 4.913, 24.701], [1.806, 6.41, 18.728], [0.349, 7.612, 22.981], [5.477, 9.954, 23.667], [2.457, 1.781, 19.212], [6.425, 8.378, 20.974], [7.391, 2.778, 22.768], [6.154, 6.124, 22.006], [2.934, 0.834, 12.49], [3.552, 6.331, 14.983], [1.969, 2.574, 22.602], [3.529, 7.786, 21.094], [2.721, 0.646, 22.43], [6.043, 7.982, 23.837], [10.104, 9.672, 18.116], [5.294, 6.765, 20.234], [4.918, 6.606, 18.21], [6.362, 0.367, 22.05], [4.603, 4.198, 22.704], [6.05, 0.778, 15.698], [3.49, 6.643, 24.229], [2.91, 4.195, 21.575], [9.126, 7.595, 21.104], [9.5, 0.964, 18.922], [8.526, 9.369, 23.128], [9.87, 0.903, 22.572], [6.587, 8.244, 15.798], [8.882, 2.498, 24.807], [9.499, 6.621, 17.725], [1.818, 5.737, 22.195], [4.437, 1.389, 23.254], [7.971, 4.166, 19.344], [6.638, 4.307, 17.78], [8.159, 1.027, 23.688], [4.181, 2.065, 18.026], [10.173, 9.379, 21.896], [8.283, 4.154, 23.902], [1.402, 2.833, 17.768], [0.699, 1.072, 20.163], [7.533, 0.763, 18.444], [2.44, 7.77, 22.985], [1.436, 9.701, 22.733], [4.867, 3.899, 18.564], [10.142, 6.841, 15.769], [3.809, 9.422, 13.953], [4.854, 9.618, 11.749], [0.906, 9.923, 16.327], [10.324, 2.711, 12.899], [7.179, 6.024, 19.602], [2.071, 3.037, 13.358], [2.222, 7.795, 13.699], [3.97, 5.132, 12.744], [6.354, 3.216, 20.148], [6.97, 6.572, 17.397], [7.582, 8.582, 18.432], [8.155, 6.264, 15.369], [5.193, 4.211, 15.008], [5.001, 9.808, 18.998], [2.212, 3.357, 15.758], [7.844, 9.997, 16.535], [4.346, 0.047, 17.007], [3.397, 7.484, 11.838], [5.985, 6.472, 13.906], [3.484, 4.562, 17.252]]}, "structure_after_r2SCAN": {"cell_angstrom": [10.5, 10.5, 30.0], "elements": "Si O O Si Si Si Si O O Si Si O Si O O O O O O Si O O Si O O O O Si O Si O Si O O O O O O Si O O O Si O Si O Si Si O Si O Si Si O O Si O O O O O O O Si O Si O O O O O O O O O O Hf O O O O O O Hf Hf O Hf Hf Hf Hf O Hf O O Hf Hf Hf O O O O O O Hf Hf O O O O O O O Hf O O Hf O O O O O Hf O Hf O O O O O O O Hf O Hf O Hf Hf O O O Hf O Hf Hf O Y Gd Y O O Gd O O Y O O O O Gd Gd Y O O O", "tags": "11100111110010101000110110011010100010101011100001110010100110110111010111121121121111111211121121112122112111212211122121112212122112112111221111111111111111111111", "positions_angstrom": [[9.257, 3.526, 16.163], [3.342, 3.262, 10.848], [1.396, 8.302, 15.615], [3.596, 3.694, 6.533], [5.059, 10.08, 8.353], [4.528, 5.882, 14.117], [7.646, 1.779, 11.873], [10.224, 8.977, 11.963], [4.975, 2.893, 13.018], [9.259, 7.801, 12.65], [6.963, 6.134, 8.12], [6.933, 4.547, 8.411], [9.421, 10.044, 10.953], [4.485, 0.013, 5.142], [4.375, 5.48, 10.075], [4.47, 0.942, 7.657], [10.463, 3.678, 15.054], [0.477, 1.61, 7.8], [4.698, 9.013, 7.205], [1.615, 8.083, 6.992], [10.552, 3.997, 11.352], [10.291, 5.798, 9.273], [4.222, 6.594, 6.486], [7.895, 2.489, 13.334], [9.131, 0.931, 11.799], [10.227, 4.294, 7.142], [6.672, 10.283, 8.519], [3.439, 6.188, 11.234], [1.113, 10.717, 13.858], [5.058, 1.201, 6.139], [8.027, 8.523, 13.466], [3.952, 9.093, 5.741], [10.229, 0.01, 9.67], [4.401, 7.62, 5.205], [2.312, 8.982, 5.782], [0.42, 6.954, 6.919], [10.306, 7.083, 13.658], [8.428, 6.353, 7.418], [4.304, 3.874, 9.663], [5.656, 6.439, 7.228], [8.506, 6.895, 11.556], [4.059, 3.789, 8.08], [2.71, 0.568, 13.863], [9.448, 1.96, 16.69], [7.134, 3.21, 9.345], [4.502, 2.638, 5.689], [7.608, 0.792, 7.62], [0.862, 3.185, 7.617], [8.03, 2.126, 8.492], [7.335, 7.794, 10.767], [2.152, 0.812, 18.059], [0.766, 4.813, 10.161], [9.959, 5.845, 7.658], [2.048, 3.235, 6.517], [8.136, 9.208, 10.506], [10.395, 0.1, 8.054], [6.954, 7.07, 9.405], [1.39, 3.783, 9.044], [3.802, 5.15, 5.884], [4.355, 9.81, 9.734], [9.31, 4.452, 17.578], [8.996, 0.065, 7.191], [6.453, 0.755, 11.808], [3.49, 2.851, 12.408], [0.916, 9.347, 7.793], [7.041, 7.819, 14.544], [5.609, 2.921, 9.797], [6.054, 8.058, 11.639], [6.688, 1.162, 6.304], [1.906, 5.742, 10.876], [2.917, 7.122, 7.401], [7.835, 3.033, 10.818], [0.72, 9.327, 20.047], [1.372, 4.331, 20.081], [8.965, 3.274, 20.027], [6.617, 1.033, 24.728], [2.795, 7.236, 16.916], [7.803, 3.78, 15.564], [8.547, 6.809, 23.088], [0.976, 5.93, 16.392], [9.517, 9.321, 15.641], [9.811, 4.769, 22.347], [4.057, 5.77, 20.064], [6.277, 3.007, 14.54], [9.402, 8.807, 19.018], [8.78, 10.718, 20.197], [0.588, 5.43, 18.381], [2.63, 9.63, 19.344], [-0.013, 3.177, 21.404], [5.144, 6.61, 23.598], [9.72, 5.927, 19.89], [5.442, 3.198, 21.819], [2.939, 0.794, 20.492], [3.457, 10.201, 23.556], [6.614, 10.696, 19.761], [10.173, 6.679, 21.785], [7.483, 8.388, 22.382], [3.805, 3.234, 20.49], [2.972, 9.241, 17.331], [2.886, 1.346, 15.307], [6.529, 5.611, 24.572], [1.712, 7.12, 18.595], [0.249, 8.31, 22.852], [5.377, 10.652, 23.538], [2.343, 2.483, 19.089], [6.339, 9.067, 20.868], [7.291, 3.476, 22.639], [6.04, 6.836, 21.895], [3.17, 1.207, 12.429], [3.226, 6.588, 14.836], [1.869, 3.272, 22.473], [3.422, 8.495, 21.0], [2.621, 1.344, 22.301], [5.942, 8.68, 23.708], [9.954, 10.37, 17.926], [5.171, 7.482, 20.132], [4.771, 7.506, 18.136], [6.262, 1.065, 21.921], [4.503, 4.896, 22.575], [6.031, 1.401, 15.652], [3.39, 7.341, 24.1], [2.808, 4.907, 21.456], [9.037, 8.297, 20.991], [9.371, 1.656, 18.797], [8.425, 10.067, 23.0], [9.769, 1.601, 22.443], [6.511, 8.887, 15.662], [8.781, 3.196, 24.678], [9.44, 7.32, 17.69], [1.717, 6.435, 22.066], [4.337, 2.087, 23.125], [7.88, 4.876, 19.224], [6.512, 4.986, 17.71], [8.059, 1.725, 23.559], [4.073, 2.726, 17.888], [10.077, 10.083, 21.784], [8.183, 4.852, 23.773], [1.36, 3.557, 17.681], [0.575, 1.795, 20.017], [7.397, 1.445, 18.37], [2.34, 8.468, 22.856], [1.335, 10.399, 22.604], [4.785, 4.494, 18.553], [10.027, 7.396, 15.729], [3.527, 9.659, 13.812], [4.831, 9.773, 11.741], [0.968, 10.421, 16.218], [10.484, 2.757, 12.968], [7.041, 6.706, 19.515], [2.231, 3.353, 13.369], [1.885, 8.212, 13.349], [4.021, 5.489, 12.624], [6.292, 3.932, 20.077], [6.815, 7.272, 17.35], [7.482, 9.267, 18.341], [8.031, 6.837, 15.421], [4.902, 4.551, 14.975], [4.846, 10.395, 18.958], [2.285, 4.109, 15.653], [7.851, 10.616, 16.402], [4.31, 0.713, 16.936], [3.264, 7.746, 11.668], [5.787, 6.905, 14.1], [3.457, 5.31, 17.295]]}, "run_times": ["melt and quench of 2 cells with the learned potential PET-MAD, 64 runs (164 atoms): 1,919 to 4,267 s each on 4 vCPUs (AMD EPYC, Intel Xeon).", "r²SCAN relaxation in VASP, 128 runs (164 atoms): 941 to 3,904 s each on 16 vCPUs (AMD EPYC, Intel Xeon).", "HSE06 single point in VASP, 4 runs (164 atoms): 1,253 to 2,311 s each on 16 vCPUs (AMD EPYC, Intel Xeon)."]}